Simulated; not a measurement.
{"formula": "Ca3Hf3MoN8", "space_group": "R-3m", "property": "effective masses", "method": {"name": "r²SCAN without spin–orbit coupling or phonons, as the bare bands' conductivity masses, averaged over each edge's carriers at 300 K", "program": "The DFT code and BoltzTraP2 26.3.1"}, "notes": ["A carrier's mass is the harmonic mean over directions.", "The distance to the next band is the least at one k-point, among the states within 0.1 eV of the edge."], "caution": "Some of these results are doubtful; see the notes after them.", "values": {"electron_mass_mₑ": 0.42, "electron_masses_by_direction_mₑ": {"in the ab plane": 0.39, "along c": 0.5}, "electron_density_of_states_mass_mₑ": 0.4, "effective_density_of_conduction_states_at_300_K_per_cm3": 6.3e+18, "conduction_bottom_at": "Γ", "distance_to_the_next_conduction_band_eV": 0.37, "hole_mass_mₑ": 0.51, "hole_masses_by_direction_mₑ": {"in the ab plane": 0.37, "along c": 2.2}, "hole_density_of_states_mass_mₑ": 0.98, "effective_density_of_valence_states_at_300_K_per_cm3": 2.4e+19, "valence_top_at": "Γ", "distance_to_the_next_valence_band_eV": 0.0}, "structure": {"cell": {"a": 6.405, "c": 16.821}, "sites": [["Ca", "9d", 0.5, 0, 0.5], ["Hf", "9e", 0.5, 0, 0], ["Mo", "3a", 0, 0, 0], ["N", "6c", 0, 0, 0.2626], ["N", "18h", 0.1563, 0.8437, 0.0664]], "relaxed_in": "r²SCAN", "starting_structure": "a calculated one from the Alexandria database"}, "ground_state": {"method": "r²SCAN", "program": "dft", "energy_above_hull_meV_per_atom": 85, "magnetic_order": "none"}, "notes_on_the_results": {"notes": ["Two bands meet at the valence top, to within 5 meV.", "The gap of these bands, 0.54 eV, is well under HSE06's with spin–orbit coupling, 1.06, so their edges may be other states than the real ones, or have other shapes.", "The remaining notes are on the crystal's structure and ground state.", "At its size, the gap in r²SCAN is typically 20 to 40% too narrow, by our tests, and can be under half the real one."], "on_the_method": {"known_error": "These bands' gap is far from HSE06's, which our tests don't cover, and a light band's mass can then be off by a factor of two or more."}}, "run_times": {"this_property": ["r²SCAN single point with band energies, 2 runs (15 atoms, 5×5×5 k-mesh): 17 s (bands at 40 k-points) and 25 s (bands at 51 k-points) on 4 vCPUs (AMD EPYC).", "r²SCAN single point with band energies, 4 runs (15 atoms, 5×5×5 k-mesh): from 12 s (bands at 320 k-points) to 18 s (bands at 175 k-points) on 16 vCPUs (AMD EPYC), summing to 60 s.", "BoltzTraP2, band interpolation and Boltzmann transport (15 atoms, 6 bands, 356 irreducible k-points): 20 s on 4 vCPUs (AMD EPYC).", "Together these used 20 vCPU-minutes."]}}